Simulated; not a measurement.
{"series": "Ions by the loss of Br from ReOₙBr, in the gas", "what_changes": "the number of O ligands, n", "about": "These values are gathered from the members' own records, and the series may have further members that aren't given here. A pair of members is compared in the methods that have both. The methods disagree on it if two put it in opposite orders, each by more than any stated margin, and it's otherwise too close to tell if one is within that margin. Signs are counted likewise. A percentage is null where the mean size is within the margin. Agreement between methods doesn't show that they're right.", "quantities": [{"quantity": "the threshold at 0 K of dissociative attachment, with the electron on what is lost, in eV", "methods_and_checks": ["A threshold is the least energy that an electron has to bring for the parts at rest, with no barrier or resonance calculated, and a negative one means that the step gives out energy. Single points in PySCF, in a triple-zeta basis with diffuse functions (quadruple zeta for CCSD(T)), on ωB97X-D3(BJ) structures, with a shared spin–orbit shift and, unless the value is vertical, zero-point energy. A member may never have been made. Each ion has the lowest form that any start reached. Other isomers weren't searched for, and may lie lower. Thresholds of attachment aren't checked against measurements."], "members": [{"member": "e⁻ + ReBr → Re + Br⁻", "note": "The methods disagree on the spin of ReBr: the quintet is lower in ωB97M-V, by up to 0.07 eV. The relaxed ReBr is taken as the septet in every method.", "ωB97M-V": -0.91, "PBE0-D3(BJ)": -0.37, "r²SCAN-D4": -0.17, "B2GP-PLYP-D3(BJ)": -0.72, "CCSD(T)": -0.75}, {"member": "e⁻ + ReOBr → ReO + Br⁻", "note": "The methods disagree on the spin of ReO: the doublet is lower in r²SCAN-D4, by up to 0.04 eV. The relaxed ReO is taken as the quartet in every method. The methods disagree on the spin of ReO: the sextet is lower in PBE0-D3(BJ) and r²SCAN-D4, by up to 0.15 eV. The relaxed ReO is taken as the quartet in every method. Its own record has more doubts."}, {"member": "e⁻ + ReO2Br → ReO2 + Br⁻", "PBE0-D3(BJ)": 0.81, "r²SCAN-D4": 0.88, "B2GP-PLYP-D3(BJ)": 1.15}, {"member": "e⁻ + ReO3Br → ReO3 + Br⁻", "ωB97M-V": 0.17, "PBE0-D3(BJ)": 0.39, "r²SCAN-D4": 0.48, "B2GP-PLYP-D3(BJ)": 0.6, "CCSD(T)": 0.3}]}, {"quantity": "the threshold at 0 K of dissociative ionisation, in eV", "methods_and_checks": ["A threshold is the least energy that an electron has to bring for the parts at rest, with no barrier or resonance calculated, and a negative one means that the step gives out energy. Single points in PySCF, in a triple-zeta basis with diffuse functions (quadruple zeta for CCSD(T)), on ωB97X-D3(BJ) structures, with a shared spin–orbit shift and, unless the value is vertical, zero-point energy. A member may never have been made. Each ion has the lowest form that any start reached. Other isomers weren't searched for, and may lie lower. The check that follows covers only the members that are marked as within it. On 16 measured thresholds of dissociative ionisation (of halomethanes, three hydrides and three carbonyls), ωB97M-V is off by a mean of 0.25 eV (2.1%), which passes the limit of 3% that was set beforehand, as do its trends."], "members": [{"member": "e⁻ + ReBr → Re⁺ + Br + 2 e⁻", "note": "The methods disagree on the spin of ReBr: the quintet is lower in ωB97M-V, by up to 0.07 eV. The relaxed ReBr is taken as the septet in every method.", "ωB97M-V": 10.28, "PBE0-D3(BJ)": 10.39, "r²SCAN-D4": 10.52, "B2GP-PLYP-D3(BJ)": 10.35, "CCSD(T)": 10.22}, {"member": "e⁻ + ReOBr → ReO⁺ + Br + 2 e⁻", "note": "The methods disagree on the spin of ReO⁺: the triplet is lower in B2GP-PLYP-D3(BJ), by up to 0.37 eV. The relaxed ReO⁺ is taken as the quintet in every method. The methods disagree on the spin of ReO⁺: the singlet is lower in B2GP-PLYP-D3(BJ), by up to 0.14 eV. The relaxed ReO⁺ is taken as the quintet in every method.", "ωB97M-V": 12.62, "PBE0-D3(BJ)": 12.54, "r²SCAN-D4": 12.69, "B2GP-PLYP-D3(BJ)": 12.99, "CCSD(T)": 12.49}, {"member": "e⁻ + ReO2Br → ReO2⁺ + Br + 2 e⁻", "note": "The singlet of ReO2⁺ lies too close to its triplet to be sure of its spin.", "ωB97M-V": 13.41, "PBE0-D3(BJ)": 13.37, "r²SCAN-D4": 13.39, "B2GP-PLYP-D3(BJ)": 13.34, "CCSD(T)": 13.33}, {"member": "e⁻ + ReO3Br → ReO3⁺ + Br + 2 e⁻", "ωB97M-V": 14.15, "PBE0-D3(BJ)": 14.24, "r²SCAN-D4": 14.28, "B2GP-PLYP-D3(BJ)": 14.04, "CCSD(T)": 13.96}], "agreement": {"margin": 0.05, "all methods": {"on_each_member's_sign": {"agree": 4, "disagree": 0}, "on_each_pair's_order": {"agree": 6, "disagree": 0}}, "PBE0-D3(BJ) against ωB97M-V": {"on_each_member's_sign": {"agree": 4, "disagree": 0}, "on_each_pair's_order": {"agree": 6, "disagree": 0}, "mean_difference": 0.02, "mean_absolute_difference_as_percent_of_the_mean_size": 0.6, "mean_absolute_difference_in_changes_between_members_as_percent_of_their_mean_size": 5.6}, "r²SCAN-D4 against ωB97M-V": {"on_each_member's_sign": {"agree": 4, "disagree": 0}, "on_each_pair's_order": {"agree": 6, "disagree": 0}, "mean_difference": 0.105, "mean_absolute_difference_as_percent_of_the_mean_size": 0.9, "mean_absolute_difference_in_changes_between_members_as_percent_of_their_mean_size": 6.8}, "B2GP-PLYP-D3(BJ) against ωB97M-V": {"on_each_member's_sign": {"agree": 4, "disagree": 0}, "on_each_pair's_order": {"agree": 6, "disagree": 0}, "mean_difference": 0.065, "mean_absolute_difference_as_percent_of_the_mean_size": 1.2, "mean_absolute_difference_in_changes_between_members_as_percent_of_their_mean_size": 12.7}, "CCSD(T) against ωB97M-V": {"on_each_member's_sign": {"agree": 4, "disagree": 0}, "on_each_pair's_order": {"agree": 6, "disagree": 0}, "mean_difference": -0.115, "mean_absolute_difference_as_percent_of_the_mean_size": 0.9, "mean_absolute_difference_in_changes_between_members_as_percent_of_their_mean_size": 3.5}}}, {"quantity": "the threshold at 0 K of dissociative attachment, with the electron on what remains, in eV", "methods_and_checks": ["A threshold is the least energy that an electron has to bring for the parts at rest, with no barrier or resonance calculated, and a negative one means that the step gives out energy. Single points in PySCF, in a triple-zeta basis with diffuse functions (quadruple zeta for CCSD(T)), on ωB97X-D3(BJ) structures, with a shared spin–orbit shift and, unless the value is vertical, zero-point energy. A member may never have been made. Each ion has the lowest form that any start reached. Other isomers weren't searched for, and may lie lower. Thresholds of attachment aren't checked against measurements."], "members": [{"member": "e⁻ + ReOBr → ReO⁻ + Br", "ωB97M-V": 2.39, "PBE0-D3(BJ)": 2.63, "r²SCAN-D4": 2.85, "B2GP-PLYP-D3(BJ)": 2.75, "CCSD(T)": 2.46}, {"member": "e⁻ + ReO2Br → ReO2⁻ + Br", "ωB97M-V": 1.47, "PBE0-D3(BJ)": 1.71, "r²SCAN-D4": 1.93, "B2GP-PLYP-D3(BJ)": 1.94, "CCSD(T)": 1.68}, {"member": "e⁻ + ReO3Br → ReO3⁻ + Br", "ωB97M-V": -0.21, "PBE0-D3(BJ)": 0.26, "r²SCAN-D4": 0.58, "B2GP-PLYP-D3(BJ)": 0.45, "CCSD(T)": 0.06}], "agreement": {"margin": 0.05, "all methods": {"on_each_member's_sign": {"agree": 2, "disagree": 1}, "on_each_pair's_order": {"agree": 3, "disagree": 0}}, "PBE0-D3(BJ) against ωB97M-V": {"on_each_member's_sign": {"agree": 2, "disagree": 1}, "on_each_pair's_order": {"agree": 3, "disagree": 0}, "mean_difference": 0.317, "mean_absolute_difference_as_percent_of_the_mean_size": 23.3, "mean_absolute_difference_in_changes_between_members_as_percent_of_their_mean_size": 8.8}, "r²SCAN-D4 against ωB97M-V": {"on_each_member's_sign": {"agree": 2, "disagree": 1}, "on_each_pair's_order": {"agree": 3, "disagree": 0}, "mean_difference": 0.57, "mean_absolute_difference_as_percent_of_the_mean_size": 42.0, "mean_absolute_difference_in_changes_between_members_as_percent_of_their_mean_size": 12.7}, "B2GP-PLYP-D3(BJ) against ωB97M-V": {"on_each_member's_sign": {"agree": 2, "disagree": 1}, "on_each_pair's_order": {"agree": 3, "disagree": 0}, "mean_difference": 0.497, "mean_absolute_difference_as_percent_of_the_mean_size": 36.6, "mean_absolute_difference_in_changes_between_members_as_percent_of_their_mean_size": 11.5}, "CCSD(T) against ωB97M-V": {"on_each_member's_sign": {"agree": 2, "disagree": 1}, "on_each_pair's_order": {"agree": 3, "disagree": 0}, "mean_difference": 0.183, "mean_absolute_difference_as_percent_of_the_mean_size": 13.5, "mean_absolute_difference_in_changes_between_members_as_percent_of_their_mean_size": 7.7}}}]}